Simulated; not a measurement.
{"formula": "KCuS", "space_group": "Pnma", "property": "point defect", "of": {"defect": "S vacancy"}, "method": {"name": "HSE06 supercell at one k-point, with the atoms held where r²SCAN+rVV10 left them after a search in PBEsol, and corrected for its size", "program": "VASP 6.6.1, with our DFT code for the band gap and the permittivities, and pydefect 0.10.1 for the correction", "known_error": "Seven anion vacancies' levels were 0.5 eV from measured ones on average."}, "notes": ["Charges from +2 to 0 were calculated, in a supercell of 48 atoms whose images lie 12.1 Å apart. There, at one mean-value k-point, away from Γ, VASP relaxed five defect structures with PBEsol, and then, with r²SCAN+rVV10, the best at each charge that the defect held. A relaxation stops, often at its first step in the second functional, once it is predicted to gain under 4 meV more in the first or 8 meV in the second, and that gain is counted. One that runs out of steps may have up to 50 meV left. The size correction (after Kumagai and Oba) uses a static permittivity of 5.1 to 6.7 by axis.", "The remaining notes are on the crystal's structure and ground state.", "A real form can lie above another if it is made at high pressure or temperature. DFT can also misrank two forms, as r²SCAN puts rutile above anatase, and hcp Co above bcc.", "r²SCAN+rVV10 puts Cu's and Ag's filled d levels too high, so such a compound's gap is typically 0.6 to 1.1 eV too narrow, and can close."], "caution": "Some of these results are doubtful; see the notes after them.", "structure": {"cell": {"a": 10.629, "b": 5.224, "c": 6.179}, "sites": [["K", "4c", 0.1556, 0.25, 0.4791], ["Cu", "4a", 0, 0, 0], ["S", "4c", 0.4114, 0.25, 0.7278]], "relaxed_in": "r²SCAN+rVV10", "starting_structure": "a calculated one from the Materials Project"}, "values": {"host_band_gap_eV": 2.94, "stable_charges": [1, 0], "further_charges_may_be_stable": true, "transition_levels": [{"charges": "+1/0", "above_valence_band_eV": 0.49, "below_conduction_band_eV": 2.45}]}, "ground_state": {"method": "r²SCAN+rVV10", "program": "our DFT code", "energy_above_hull_meV_per_atom": 24, "magnetic_order": "none"}, "notes_on_the_results": {"notes": ["VASP then ran HSE06 on two of the defect's structures and on the perfect cell, with the atoms held. Those are the states that were stable in r²SCAN or might become so, and the hybrid hasn't tested any other charge. The valence-band top is the perfect cell's highest level, moved by r²SCAN's step from its k-point to the true top, and the gap of 2.9 eV is HSE06's by our DFT code.", "As the Fermi level rises through the gap, the defect's charge goes from +1 to 0. (+1/0) lies 0.49 eV above the valence-band top and 2.45 eV below the conduction-band bottom. No negative state was found to be stable in the gap.", "Counting from the valence-band top, the study from r²SCAN+rVV10's energies, in the same gap, has (+1/0) at 0.52 eV.", "At a charge of +1, with one unpaired electron and 80% of the atoms' spin on two Cu and two S, its 2 nearest Cu (at first 2.14 Å away) move about 0.1 Å inwards. At a charge of 0, its 2 nearest Cu (at first 2.14 Å away) move about 0.15 Å inwards.", "No run was made at a negative charge, since the search stops where PBEsol shows no level of the defect's own for more electrons, so such a state isn't ruled out.", "HSE06 often makes so wide a gap too narrow, by a few tenths of an eV or, in the widest, by over 2 eV, so levels may lie further from one edge or both than is given, and one just inside the true gap may be missed.", "The remaining notes are on the crystal's structure and ground state.", "Another structure of this formula, one from Alexandria in space group Cmcm, lies 12 meV per atom below the crystal."]}, "run_times": {"this_property": ["Our DFT code, r²SCAN single point, 2 runs (12 atoms): 11 s (36 k-points) and 14 s (108 k-points) on 4 vCPUs (AMD EPYC).", "Our DFT code, r²SCAN single point with band energies (12 atoms, 36 k-points, bands at 67 k-points): 7 s on 16 vCPUs (AMD EPYC).", "Our DFT code, r²SCAN single point with band energies (12 atoms, 36 k-points, bands at 15 k-points): 12 s on 4 vCPUs (AMD EPYC).", "Our DFT code, HSE06 single point with band energies (12 atoms, 32 k-points, bands at 1 k-point): 89 s on 16 vCPUs (AMD EPYC).", "Our DFT code, r²SCAN single point with band energies (12 atoms, 64 k-points, bands at 4 k-points): 13 s on 4 vCPUs (AMD EPYC).", "Our DFT code, r²SCAN DFPT Γ-point phonons, permittivity and Born charges with their ground state (12 atoms, 48 k-points, further k-points of its own for the field's response): 76 s on 16 vCPUs (AMD EPYC).", "pydefect, finite-size charge corrections, 6 runs: 2 to 3 s each on 4 vCPUs (AMD EPYC), summing to 14 s.", "Its runs, timed or not, include those on the perfect crystal, and the semilocal search for the defect's structures."]}}